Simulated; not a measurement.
{"formula": "SrAlO(BO3)", "space_group": "Pccn", "property": "electronic permittivity and Born charges", "method": {"name": "HSE06 perturbation theory, with the ions held, on the structure from r²SCAN", "program": "dft", "known_error": "In our tests of HSE06 on 19 crystals without moments, the electronic permittivity was typically 2% from the measured one, and at worst 35% too low."}, "notes": ["The indices and the reflectance, at normal incidence, hold well below the gap and above the vibrations, and the polarisability is by Clausius and Mossotti's relation. A single permittivity is a mean over directions, and the single index and the reflectance follow from the mean electronic permittivity. The principal indices are listed lowest first, and the birefringence is their spread.", "Tensors have x along a and y in the plane of a and b, and a Born tensor is that of the atom at its site's listed position, with a row for each direction of the field. An element's sites are numbered in the structure's order.", "The structure's stability wasn't tested in HSE06.", "The remaining notes are on the crystal's structure and ground state.", "The gap in r²SCAN is typically 20 to 30% too narrow, by our tests."], "caution": "The crystal's structure or ground state is in some doubt; see the notes after the results.", "values": {"electronic_permittivity": 2.6, "refractive_index": 1.61, "principal_refractive_indices": [1.6, 1.609, 1.63], "birefringence": 0.03, "reflectance_below_the_gap": 0.055, "electronic_polarisability_Å3_per_formula_unit": 7.63, "electronic_permittivity_tensor": [[2.66, 0, 0], [0, 2.59, 0], [0, 0, 2.56]], "born_charges_e": [{"site": "Sr", "mean": 2.47, "tensor": [[2.45, 0.13, 0.1], [0.17, 2.62, 0.08], [0.14, 0.02, 2.33]]}, {"site": "Al", "mean": 2.58, "tensor": [[2.73, -0.05, 0.09], [-0.24, 2.22, 0.04], [0.15, -0.06, 2.8]]}, {"site": "B", "mean": 2.02, "tensor": [[2.43, 0.37, -0.83], [0.33, 2.45, 0.37], [-0.73, 0.36, 1.19]]}, {"site": "O1", "mean": -1.75, "tensor": [[-2.46, 0.44, 0.47], [0.6, -1.53, -0.11], [0.32, -0.06, -1.25]]}, {"site": "O2", "mean": -1.81, "tensor": [[-1.38, -0.15, 0.1], [-0.1, -2.6, -0.11], [0.08, -0.1, -1.47]]}, {"site": "O3", "mean": -1.76, "tensor": [[-1.88, 0.2, 0.18], [0.21, -1.36, 0.01], [0.11, 0.05, -2.03]]}, {"site": "O4", "mean": -1.76, "tensor": [[-1.9, 0.43, 0.36], [0.34, -1.81, -0.25], [0.4, -0.22, -1.56]]}]}, "structure": {"cell": {"a": 8.894, "b": 14.256, "c": 5.799}, "sites": [["Sr", "8e", 0.081, 0.1508, 0.2102], ["Al", "8e", 0.2091, 0.5712, 0.6282], ["B", "8e", 0.0977, 0.0873, 0.7136], ["O", "8e", 0.0262, 0.5384, 0.7188], ["O", "8e", 0.1164, 0.1801, 0.7629], ["O", "8e", 0.1965, 0.6244, 0.3571], ["O", "8e", 0.2093, 0.0429, 0.5856]], "relaxed_in": "r²SCAN", "starting_structure": "a calculated one from the Materials Project"}, "ground_state": {"method": "r²SCAN", "program": "dft", "energy_above_hull_meV_per_atom": 70, "magnetic_order": "none"}, "notes_on_the_results": {"notes": ["The remaining notes are on the crystal's structure and ground state.", "The crystal's relaxation moved far from the starting structure.", "Another structure of this formula, one from OQMD in space group Pccn too but with its atoms arranged differently, lies 69 meV per atom below the crystal."]}, "run_times": {"this_property": ["HSE06 single point (56 atoms, 4 k-points): 34 s on 16 vCPUs (AMD EPYC).", "HSE06 DFPT permittivity and Born charges with their ground state (56 atoms, 4 k-points): 9.7 min on 32 vCPUs (AMD EPYC).", "Together these used 5.3 vCPU-hours."]}}